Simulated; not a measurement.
{"formula": "Sn", "space_group": "Fd-3m", "property": "relaxed structure and ground state", "method": {"name": "RPBE", "program": "dft", "in_general": "The crystal is relaxed with density functional theory in a plane-wave PAW code, using RPBE, a GGA functional, with spin. DFT starts from a learned potential's guess (PET-MAD or PET-OMat) where that lies near the starting structure, and from the starting structure too where the guess goes far. A few collinear magnetic orders are tried wherever a moment survives, and the relaxation keeps the starting symmetry unless such an order lowers it. All this is at 0 K, for perfectly ordered crystals, without zero-point energy, spin–orbit coupling, a Hubbard U or long-range dispersion forces."}, "notes": ["Formation energy: 0.000 eV per atom, from grey Sn (space group Fd-3m)."], "values": {"volume_Å3_per_atom": 38.13, "density_g_per_cm3": 5.17, "formation_energy_eV_per_atom": 0.0, "band_gap_eV": 0.0, "magnetic_order": "none"}, "structure": {"origin_choice": 2, "cell": {"a": 6.732}, "sites": [["Sn", "8a", 0.125, 0.125, 0.125]], "relaxed_in": "RPBE", "starting_structure": "a measured one from the Crystallography Open Database", "before_relaxation": {"space_group": "Fd-3m", "origin_choice": 2, "cell": {"a": 6.491}, "sites": [["Sn", "8a", 0.125, 0.125, 0.125]]}}, "measured": ["Measured at an unlisted temperature: a = 6.491 Å (Wyckoff, Crystal Structures, volume 1, 1963; COD 9008568). The relaxed volume is 11.6% larger."], "notes_on_the_results": {"notes": ["Relaxed Sn: space group Fd-3m, 2 atoms in the primitive cell, 38.13 Å³ per atom, 5.17 g/cm³", "Neighbours: Sn has 4 Sn at 2.91 Å [tetrahedron].", "Magnetism: no moments survive from a start with parallel spins.", "Band gap (RPBE): none, as the valence and conduction bands overlap, by at least 0.20 eV. The density of states at the Fermi level, averaged over about 0.1 eV, is 0.08 per eV per atom."]}, "run_times": {"this_calculation": ["RPBE single point (2 atoms, 5×5×5 k-mesh, spin-polarised): 1 s on 4 vCPUs (Intel Xeon).", "RPBE relaxation, 2 runs (2 atoms): 8 s (11×11×11 k-mesh, 5 steps) and 8 s (14×14×14 k-mesh, 3 steps) on 4 vCPUs (Intel Xeon).", "RPBE single point with band energies, 3 runs (2 atoms, 8×8×8 k-mesh): from 2 s (bands at 108 k-points) to 5 s (bands at 332 k-points) on 4 vCPUs (Intel Xeon), summing to 9 s.", "Together these used 1.7 vCPU-minutes."]}}